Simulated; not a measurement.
{"formula": "Cu2InAlTe4", "space_group": "I-42m", "property": "surface energy and band edges", "of": {"face": "(0 0 1)", "termination": "half a plane of Cu, with 2 Te at 1.39 Å beneath it as cut"}, "method": {"name": "r²SCAN+rVV10 on a slab, with HSE06 for the band edges that are marked so", "program": "dft", "known_error": "In our tests on ten faces, ionisation energies were on average 0.4 eV off in HSE06 and 0.8 in r²SCAN, and up to 1.1 and 1.7 too low (MgO), and seven faces' affinities 0.3 and 0.4 eV off on average, and up to 0.9 and 1.2; the surface energy is untested."}, "notes": ["The cut leaves half of one plane on each side, and a face that ends in a whole plane can have very different values.", "The cut breaks 10.7 Cu–Te (2.57 Å) bonds per nm², for the two new faces together.", "The slab is bare and stoichiometric. A learned potential (PET-OMat) chose its cut and starting positions, from which r²SCAN+rVV10 relaxed it, with its middle held. A reconstruction may have been missed.", "The remaining notes are on the crystal's structure and ground state.", "r²SCAN+rVV10 puts Cu's and Ag's filled d levels too high, so such a compound's gap is typically 0.6 to 1.1 eV too narrow, and can close.", "With spin–orbit coupling a gap in r²SCAN+rVV10 is usually too narrow, so it needn't be nearer the real one than the gap without."], "caution": "Some of these results are doubtful; see the notes after them.", "values": {"surface_energy_J_per_m2": 0.42, "ionisation_energy_eV": 4.64, "electron_affinity_eV": 3.99, "ionisation_energy_hse06_eV": 5.0, "electron_affinity_hse06_eV": 3.81, "gap_at_face_eV": 0.65, "tensile_surface_stress_averaged_over_directions_N_per_m": 0.1, "outer_atoms_move_out_from_slab_middle_A": {"Cu": -1.34}}, "structure": {"cell": {"a": 6.1, "c": 12.197}, "sites": [["Cu", "4d", 0, 0.5, 0.25], ["In", "2a", 0, 0, 0], ["Al", "2b", 0, 0, 0.5], ["Te", "8i", 0.2372, 0.2372, 0.3638]], "relaxed_in": "r²SCAN+rVV10", "starting_structure": "a calculated one from the Alexandria database", "slab": {"atoms": 32, "thickness_A": 24.4, "surface_cell": {"a": 6.1, "b": 6.1, "gamma": 90.0}}}, "ground_state": {"method": "r²SCAN+rVV10", "program": "dft", "energy_above_hull_meV_per_atom": 3, "magnetic_order": "none"}, "notes_on_the_results": {"notes": ["Relaxing moves Cu atoms by up to 1.3 Å, so the values are of a face that has rearranged, and may no longer end as it was cut.", "The values leave out spin–orbit coupling, which takes the crystal's gap from 0.65 to 0.49 eV, and can move both band edges."]}, "run_times": {"this_property": ["The learned potential PET-OMat, first guess at the structure, which DFT may not use (8 atoms): 8 s on 4 vCPUs (Intel Xeon).", "The learned potential PET-OMat, screening and relaxations of candidate slabs, 4 runs (at most 128 atoms): from 43 s (1 face) to 5.6 min (12 faces) on 16 vCPUs, summing to 8.4 min.", "r²SCAN+rVV10 relaxation in a fixed cell, 7 runs (cell with vacuum): from 43 s (24 atoms, 16 k-points, 4 steps) to 7.1 min (48 atoms, 15 k-points, 10 steps) on 16 vCPUs, summing to 23 min.", "r²SCAN+rVV10 single point, 23 runs: from 21 s (16 atoms, 64 k-points) to 13 min (80 atoms, 32 k-points, cell with vacuum) on 16 vCPUs, summing to 61 min.", "r²SCAN+rVV10 single point, 5 runs: from 20 s (8 atoms, 128 k-points) to 42 s (8 atoms, 150 k-points) on 4 vCPUs (Intel Xeon), summing to 2.7 min.", "r²SCAN+rVV10 single point with band energies, 2 runs (cell with vacuum): 23 s (32 atoms, 25 k-points, bands at 16 k-points) and 4.0 min (96 atoms, 9 k-points, bands at 14 k-points) on 16 vCPUs (AMD EPYC).", "r²SCAN+rVV10 single point with band energies (8 atoms, 75 k-points, bands at 1 k-point): 11 s on 4 vCPUs (Intel Xeon).", "HSE06 single point with band energies (8 atoms, 75 k-points, bands at 2 k-points): 12 s on 16 vCPUs (AMD EPYC).", "HSE06 single point, 3 runs (cell with vacuum): from 83 s (24 atoms, 9 k-points) to 18 min (48 atoms, 6 k-points) on 16 vCPUs (Intel Xeon), summing to 32 min.", "Together these used 35 vCPU-hours.", "These runs were for 6 cuts of its faces together."]}}